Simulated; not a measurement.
{"formula": "KFeF4", "space_group": "Cmcm", "property": "lattice thermal conductivity", "of": {"temperature_K": 300}, "method": {"name": "harmonic phonons by finite displacements in r²SCAN+U", "program": "Our DFT code for the forces and phonopy 4.13 for the interpolation, with our own scripts for the force constants and sums", "known_error": "In our tests of r²SCAN, 11 of 136 crystals with a measured structure had an imaginary mode, and in 7 crystals whose lowest mode was at 20i to 73i cm⁻¹, VASP's lay within 9 cm⁻¹ of it."}, "notes": ["Its magnetic state has less symmetry than its space group, as has any distortion that comes with it, which can split modes, and where it makes two kinds of one named point, the softer is listed.", "Wavevectors q are in the reciprocal axes of the conventional cell.", "The remaining notes are on the crystal's structure and ground state.", "In our tests on five chlorides and bromides, the gap in r²SCAN with a U was up to 1.5 eV too narrow. We have tested no fluoride, whose gap may be several eV too narrow.", "r²SCAN+U can choose the wrong magnetic order, or give one to a crystal that really has none."], "caution": "Some of these results are doubtful; see the notes after them.", "structure": {"cell": {"a": 3.942, "b": 12.135, "c": 7.661}, "sites": [["K", "4c", 0, 0.2712, 0.25], ["Fe", "4a", 0, 0, 0], ["F", "4b", 0, 0.5, 0], ["F", "4c", 0, 0.0379, 0.25], ["F", "8f", 0, 0.1518, 0.5508]], "relaxed_in": "r²SCAN+U (U = 2.5 eV on Fe)", "starting_structure": "a calculated one from the Materials Project"}, "values": {"conductivity_W_per_m_K": null}, "ground_state": {"method": "r²SCAN+U", "program": "our DFT code", "energy_above_hull_meV_per_atom": 0, "magnetic_order": "antiferromagnetic"}, "notes_on_the_results": {"notes": ["No conductivity was calculated, since the Boltzmann equation needs every phonon to be real.", "There are imaginary modes at 2 of the 8 wavevectors that were calculated. The lowest calculated mode is 41i cm⁻¹ at q = (1/2, 1/2, 0). It has 98% of its kinetic energy on F. F moves furthest. So the crystal would distort at 0 K, unless zero-point motion prevents it. Heat can make such a structure stable, which harmonic phonons can't show."]}, "run_times": {"this_property": ["Our DFT code, r²SCAN+U single point (24 atoms, 24 k-points, spin-polarised): 35 s on 4 vCPUs (AMD EPYC).", "Our DFT code, r²SCAN+U single point, 96 runs (spin-polarised): from 9 s (24 atoms, 24 k-points) to 33 s (48 atoms, 12 k-points) on 16 vCPUs, summing to 28 min.", "Our DFT code, PBEsol+U single point, 2 runs (24 atoms, spin-polarised): 10 s (24 k-points) and 19 s (120 k-points) on 4 vCPUs.", "Our DFT code, PBEsol+U relaxation (24 atoms, 24 k-points, spin-polarised, 5 steps): 29 s on 4 vCPUs (Intel Xeon 6975P-C).", "Our DFT code, PBEsol+U single point with band energies, 3 runs (24 atoms, 120 k-points, spin-polarised): from 21 s (bands at 41 k-points) to 42 s (bands at 88 k-points) on 16 vCPUs, summing to 87 s.", "Our DFT code, PBEsol+U DFPT permittivity and Born charges with their ground state (24 atoms, 48 k-points, 192-point k-mesh for the field's response in a reduced basis, spin-polarised): 5.9 min on 16 vCPUs (AMD EPYC).", "phonopy, phonon spectrum and thermal properties from given force constants (12 atoms): 4 s on 4 vCPUs (AMD EPYC).", "phonopy, phonon density of states from given force constants (12 atoms): 3 s on 4 vCPUs (AMD EPYC).", "Together these used 9.5 vCPU-hours."]}}